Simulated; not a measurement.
{"formula": "Ti4Co2Ga5", "space_group": "P2/m", "property": "Bader charges", "method": {"name": "r²SCAN, with Bader's analysis of the density", "program": "our DFT code", "known_error": "In our tests on over 100 crystals, our DFT code's and VASP's mean charges of an element differed by 0.01 e in the median, and by about 0.3 e at most, in perchlorates, where our DFT code's match a calculation with all the electrons."}, "notes": ["Sites are numbered by element in the order of the structure's list, and are given only where an element's atoms differ by 0.05 e or more.", "A Bader charge is not an oxidation state: in a salt it's usually smaller, and in an alloy it also counts how the atoms share the space.", "Our own script averages the atoms' charges, and gives any maximum of the density on a bond between two like atoms of a non-metal or metalloid to those atoms.", "Electrons between the atoms, as in an electride, count as an atom's unless the density has a maximum there.", "The remaining notes are on the crystal's structure and ground state.", "r²SCAN puts the magnetic metals Cr, Fe and Co too low in energy beside many of their compounds, so one that has been made can seem unstable, most of all where that element is among its competing phases.", "r²SCAN can give a metal moments that are too large, or that the real one lacks, and can choose the wrong order."], "values": {"mean_charges_e": {"Ti": 1.28, "Co": -1.18, "Ga": -0.55}, "charges_of_unlike_sites_e": {"Ti1": 1.31, "Ti2": 1.24}, "mean_basin_volumes_Å3": {"Ti": 10.5, "Co": 15.0, "Ga": 18.3}}, "structure": {"cell": {"a": 6.665, "b": 2.948, "c": 8.34, "beta": 94.5}, "sites": [["Ti", "2m", 0.2758, 0, 0.5597], ["Ti", "2m", 0.3219, 0, 0.1372], ["Co", "2n", 0.4246, 0.5, 0.3597], ["Ga", "1b", 0, 0.5, 0], ["Ga", "2n", 0.046, 0.5, 0.3217], ["Ga", "2n", 0.3309, 0.5, 0.8515]], "relaxed_in": "r²SCAN", "starting_structure": "a calculated one from the Open Quantum Materials Database"}, "ground_state": {"method": "r²SCAN", "program": "our DFT code", "energy_above_hull_meV_per_atom": 63, "magnetic_order": "antiferromagnetic"}, "run_times": {"this_property": ["Our DFT code, r²SCAN single point with Bader charges (22 atoms, 270 k-points, spin-polarised): 3.8 min on 16 vCPUs (AMD EPYC)."]}}